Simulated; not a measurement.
{"formula": "TiO2", "space_group": "I4_1/amd", "property": "the electronic and static permittivities, Born charges and optical vibrations at Γ", "method": {"name": "the dielectric response, starting from the crystal as relaxed in r²SCANh", "program": "our DFT code", "run_in": "r²SCANh", "as_run": ["Our DFT code calculated the response to a field and the vibrations at Γ by perturbation theory in r²SCANh, for the relaxed crystal."], "by_quantity": ["birefringence: r²SCANh, of the electrons alone, at long wavelengths; in size", "refractive index: r²SCANh, of the electrons alone, at long wavelengths"], "in_general": "Perturbation theory gives the electronic permittivity and, except in most magnets, the Born charges. Where it can't take the ground state's functional, another stands in. Harmonic vibrations give the ions' part. Against measurements, r²SCAN's electronic permittivity was typically 5% off (HSE06's 2%), at worst 31% high or 66% low, and the top frequency 3%. Across 120 crystals, r²SCAN's static permittivity was typically 4% off below 20, and 21% above. Our DFT code gives the electrons' response and force constants. A repeat uses VASP. Our own scripts take slopes where runs give only forces or Berry phases, impose symmetry and sum rules, find the modes, and apply Gonze and Lee's formulas."}, "notes": ["Our DFT code calculated the response to a field and the vibrations at Γ by perturbation theory in r²SCANh, for the relaxed crystal."], "structure": {"origin_choice": 2, "cell": {"a": 3.766, "c": 9.562}, "sites": [["Ti", "4a", 0, 0.75, 0.125], ["O", "8e", 0, 0.25, 0.082]], "relaxed_in": "r²SCANh", "starting_structure": "a measured one from the Crystallography Open Database"}, "values": {"electronic_permittivity": 5.51, "static_permittivity": 42.7, "refractive_index": 2.348, "birefringence": 0.066, "lowest_optical_vibration_at_Γ_in_cm⁻¹": 142, "highest_vibration_at_Γ_without_the_longitudinal_shift_in_cm⁻¹": 642, "highest_vibration_at_Γ_with_the_longitudinal_shift_in_cm⁻¹": 885}, "notes_on_the_results": {"notes": ["Electronic permittivity ε∞, with the ions held: 5.61 in the plane of a and b and 5.31 along c, with a mean of 5.51. Well below the gap and above the vibrations, the mean gives a refractive index of 2.348, and the birefringence is 0.066, with the lower index for a field along c.", "Born charges in e, as means over directions: Ti +6.07, O −3.03 (principal values −5.18, −2.79 and −1.12).", "Static permittivity, with the ions free and the cell held: 51.7 in the plane of a and b and 24.8 along c, with a mean of 42.7. Of the 37.2 that the ions add to the mean, 25.7 comes from the vibration at 247 cm⁻¹ (kinetic energy 61% O and 39% Ti), 6.49 from that at 348 cm⁻¹ (60% O and 40% Ti) and 5.02 from that at 431 cm⁻¹ (99% O). The polar vibrations' mean frequency, weighted by what each adds and taken over inverse squares, is 273 cm⁻¹.", "Optical vibrations at Γ, without the longitudinal shift, in cm⁻¹: 142 (×2), 189 (×2), 247* (×2), 348*, 393, 431* (×2), 516, 532, 561, 642 (×2). Those marked * are infrared-active. The lowest one's kinetic energy is 100% Ti, and the highest one's 100% O. With the field that a long polar wave brings, the highest frequency in any direction is 885 cm⁻¹, and that vibration's kinetic energy is 71% O and 29% Ti."]}, "run_times": {"this_calculation": ["Our DFT code, r²SCANh DFPT Γ-point phonons with their ground state (6 atoms, 243 k-points): 6.1 min on 16 vCPUs (AMD EPYC).", "Our DFT code, r²SCANh single point (6 atoms, 75 k-points): 5 s on 16 vCPUs (AMD EPYC).", "Our DFT code, r²SCANh DFPT permittivity and Born charges with their ground state (6 atoms, 75 k-points): 38 s on 16 vCPUs (AMD EPYC).", "Together these used 1.8 vCPU-hours."]}}